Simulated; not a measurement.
{"film": "amorphous In–Ga–Zn oxide (In:Ga:Zn = 1:4:1)", "defect": "one added H", "method": "Plane-wave PAW DFT in VASP 6.6.1, with the potentials In_d, Ga_d_GW, Zn, O and H, at 450 eV, in a periodic amorphous cell of about 72 metal atoms, made self-consistent at the one k-point (¼, ¼, ¼). Each run begins with a rough one in PBEsol, which in a charged cell gives a BRMIX warning, as it starts from neutral atoms. Every run is a single point at a structure that r²SCAN relaxed in our DFT code, in a cell that a learned potential had quenched. A defect's structure is a minimum from a search about one site. It needn't be the lowest there, nor its charge the stable one. The cell has one defect for about 100 O, and a uniform background cancels any charge. Its O are matched to the perfect film's by the least movement, which also names any vacant site, and a distance from the defect is from the nearest of that site and its H. r²SCAN and LAK are meta-GGAs, and HSE06 is a screened hybrid. A shift is a core electron's binding energy, as XPS sees it, less its element's mean in the perfect cell. An initial-state shift has no hole, and is that of the depth of r²SCAN's 1s level, for the metals too. A shift with the hole comes from the cost in total energy of taking an electron from one atom's O 1s, In 3d, Ga 2p or Zn 2p shell and out of the cell, while the valence electrons relax, without spin, and the atoms and the other core electrons are held. That cost less the 1s level's depth is set against its mean over eight O, or two atoms of that metal, drawn at random from the perfect cell, and the difference is added to the initial-state shift. A defect's cell is aligned with the perfect one on the levels of the half of the atoms that lie furthest from the defect. The atoms described are any hydroxyl's O, the nearest metal to any H on metal and, where electrons are trapped, the nearby metal or pair of metals whose spheres gain most s electrons in r²SCAN. Beside an H, those must also match the metals that hold the electrons in our DFT code. If that leaves no O or no metal, the most changed one is added, which is that within 4 Å whose 1s level the defect moves most, up or down. In, Ga and Zn count as bonded to O within 2.65, 2.35 and 2.5 Å, and to H within 2.45, 2.2 and 2.25, and H to O within 1.3.", "film's_making": "The film is modelled by 8 cubic, periodic and stoichiometric cells of 174 atoms, with no surface and no hydrogen of their own. A learned potential cooled each from a melt, at 10 K/ps from 1,900 to 700 K, at no pressure. r²SCAN relaxed the cells to zero pressure, though a cube keeps a shear stress of about 1 GPa, and aged them: it put a vacancy (neutral, and +2) or a proton at each O, or a hydride beside each metal atom, relaxed, undid that and relaxed again, and kept any form that was over 0.04 eV lower with no O–O or metal–metal bond. A wider search can still find lower ones. A sputtered or ALD film isn't made so, and its structure may differ.", "known_errors": "An initial-state shift can have the wrong sign beside a defect: in our first 450 or so defects, r²SCAN's hole added 0.4 to 1.0 eV at a hydroxyl, and took 0.3 to 1.0 eV from a metal with trapped electrons, 0.2 ± 0.1 from a hydride's metal and 0.1 ± 0.2 from an O beside a vacancy. Beside a charged defect that was alone, with no free carriers, the shifts would be roughly 0.2 eV higher for each positive charge and lower for each negative one, which can be 100% of them, and that isn't added. The few drawn atoms leave the zero of the shifts with a hole unsure by about 0.04 eV, or 8% of a shift of 0.5 eV. In five defects' cells, a cutoff of 600 eV or four k-points moved r²SCAN's shifts by at most 0.01 eV, or 2% of their mean size. Between gases, such shifts were within about 5% of those of PySCF with all electrons, though each metal had only two or three gases. No larger cell was tried, and no second code has repeated a film.", "lab_check": "Against hydroxyls' measured O 1s shifts in eight crystalline hydroxides and oxyhydroxides, r²SCAN's were 14% (0.16 eV) off on average, mostly too small, which passes our bar of 25%. LAK's and HSE06's were 12% off. In amorphous InGaZnO₄, ZnGa₂O₄ and ZnAl₂O₄, seven separations of O 1s from a metal's line, less the same in that metal's own oxide, were 92% (0.23 eV) off in r²SCAN, which misses that bar, though the sources themselves scatter by 0.1 to 0.3 eV. The shifts of metal–metal bonds in GaSe and InSe had the right sign and were 33% too small, but are too few for a test. No shift at a vacancy or a hydride was checked.", "series": "XPS shifts: added H atoms in amorphous In–Ga–Zn oxide (In:Ga:Zn = 1:4:1)", "cell": {"name": "cell 2, site 112", "atoms_with_no_defect": "In12 Ga48 Zn12 O102", "side_Å": 12.82, "film's_density_g/cm³": 5.53}, "charge": "−1", "hydrogen_is": "H on metal", "atoms_within_4_Å_of_the_defect_or_described_below,_by_their_numbers_in_this_cell,_xyz_in_Å": "H 174: 0.00 0.00 0.00; Ga 38: 1.09 0.96 -0.55; O 125: 1.00 0.68 2.35; O 104: 1.08 0.79 -2.37; O 99: 1.89 -1.96 0.42; O 112: -1.87 2.03 -0.55; O 121: 0.69 2.79 -0.11; Ga 22: -2.39 1.24 1.03; O 146: -2.17 -0.35 1.97; O 83: 2.88 0.76 -0.09; O 116: -1.18 -2.75 -0.07; Ga 54: 0.45 -2.99 0.88; O 157: 0.63 -2.12 -2.28; In 7: -2.11 -1.74 -1.62; In 11: 2.67 -0.43 1.69; O 165: -1.60 -0.09 -2.80; Ga 18: 0.16 -0.55 -3.18; Zn 62: 0.64 2.53 1.91; In 6: -0.49 -0.42 3.19; O 86: -3.25 -0.17 -0.60; O 102: 0.07 -2.45 2.58; O 152: -1.39 2.49 2.22; Ga 19: -0.79 3.37 -1.27; Ga 53: -2.93 1.17 -1.95; In 5: 2.58 -2.23 -1.47", "about_this_form": ["This form came from a search for H on metal, which usually isn't the lowest at this charge: in r²SCAN a hydroxyl beside a metal–metal bond is often lower.", "The film doesn't go back once this defect is undone, so its changes include a lasting rearrangement."], "atoms": [{"line": "O 1s of atom 125", "is": "the most changed O within 4 Å", "neighbours_(and_how_many_O_each_metal_has)": "Zn at 1.94 Å (4 O), In at 2.04 Å (5 O), In at 2.11 Å (6 O)", "from_the_defect_Å": 2.64, "in_the_perfect_film": "Zn at 2.03 Å (5 O), In at 2.11 Å (5 O), Ga at 2.15 Å (5 O), In at 2.21 Å (6 O)", "moved_from_there_Å": 0.63, "initial-state_shift_in_r²SCAN_eV": -0.56, "of_which_the_change_from_the_perfect_film_eV": -0.8, "shift_with_the_hole_eV": {"r²SCAN": -0.79, "LAK": -0.81, "HSE06": -0.81}}, {"line": "Ga 2p of atom 38", "is": "the nearest metal to an H on metal", "neighbours": "O at 1.83, 1.86 and 1.92 Å; H at 1.55 Å; nearest metal Zn at 2.95 Å", "from_the_defect_Å": 1.55, "in_the_perfect_film": "O at 1.83, 1.84, 1.95, 2.09 and 2.15 Å; nearest metal In at 2.82 Å", "moved_from_there_Å": 0.25, "initial-state_shift_in_r²SCAN_eV": -0.31, "of_which_the_change_from_the_perfect_film_eV": -0.55, "shift_with_the_hole_eV": {"r²SCAN": -0.42, "LAK": -0.43, "HSE06": -0.48}}], "other_atoms_within_4_Å": {"columns": "the atom (and its neighbours), its distance from the defect in Å, its initial-state shift in r²SCAN, and the change in that from the perfect film, in eV", "rows": ["O 104 (Ga2Zn) 2.72 -0.39 -0.34", "O 99 (In2Ga, was In2Ga2) 2.75 -0.14 -0.49", "O 112 (Ga3) 2.81 -0.10 -0.15", "O 121 (Ga2Zn2) 2.87 0.38 0.08", "Ga 22 (5 O, was 4 O) 2.88 0.25 0.04", "O 146 (InGa2) 2.95 0.48 0.00", "O 83 (In2Ga) 2.98 -0.29 0.24", "O 116 (InGa2) 2.99 0.31 -0.15", "Ga 54 (4 O) 3.15 -0.12 -0.28", "O 157 (In2Ga) 3.18 -0.20 -0.07", "In 7 (5 O) 3.18 0.34 0.12", "In 11 (6 O) 3.19 -0.73 -0.42", "O 165 (InGa2) 3.22 -0.02 0.00", "Ga 18 (4 O) 3.23 -0.08 -0.20", "Zn 62 (4 O, was 5 O) 3.24 0.12 0.05", "In 6 (5 O) 3.26 -0.07 -0.43", "O 86 (InGa3, was InGa2) 3.31 -0.43 0.05", "O 102 (InGa2) 3.56 -0.15 -0.18", "O 152 (Ga2Zn2) 3.61 0.63 0.00", "Ga 19 (4 O, was 5 O) 3.68 0.16 -0.07", "Ga 53 (6 O) 3.71 -0.04 -0.07", "In 5 (5 O, was 6 O) 3.72 0.14 0.12"]}, "initial-state_shifts_in_r²SCAN_of_the_cell's_102_O": {"mean_change_from_the_perfect_film_of_the_13_within_4_Å_eV": -0.14, "greatest_eV": {"here": 1.3, "at_the_same_sites_in_the_perfect_film": 1.29}, "number_over_+0.8_eV": {"here": 2, "at_the_same_sites_in_the_perfect_film": 1}}, "rough_addition_to_the_shifts_beside_the_defect_if_it_were_alone,_with_no_background_or_free_carriers,_as_a_point_charge_in_the_film's_calculated_static_permittivity_eV": -0.22, "mean_seconds_for_one_hole_on_16_vCPUs,_with_the_last_two_starting_from_r²SCAN's_orbitals": {"the start in PBEsol": 295, "r²SCAN": 528, "LAK": 516, "HSE06": 3122}, "run_times": ["r²SCAN ground state, with core levels and field gradients, in VASP, 2 runs (174 to 175 atoms): 726 to 770 s each on 16 vCPUs (AMD EPYC, Intel Xeon).", "single points with a core hole in r²SCAN, then LAK, then HSE06, in VASP, 2 runs (175 atoms): 4,077 to 4,845 s each on 16 vCPUs (AMD EPYC).", "LAK ground state, with core levels and field gradients, in VASP (175 atoms): 850 s on 16 vCPUs (AMD EPYC).", "HSE06 ground state, with core levels and field gradients, in VASP (175 atoms): 3,520 s on 16 vCPUs (Intel Xeon)."]}